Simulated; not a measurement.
{"formula": "Sr2Pd2In", "space_group": "C2/c", "property": "vacancy", "of": {"defect": "Pd vacancy", "charge": 0}, "method": {"name": "r²SCAN supercell, relaxed in a fixed cell", "program": "dft", "known_error": "In 25 pure metals the vacancy's energy was 0.3 eV from the measured one on average and up to 1.1 eV off; no alloy or metallic compound was checked, and of magnetic compounds only two oxides, whose O vacancies were 0.3 and 0.9 eV too high."}, "notes": ["It is in a supercell of 60 atoms that repeats every 10.5 Å.", "In the compound the chemical potential of Pd is at most its element's, and wherever it is lower, the vacancy costs less by as much."], "caution": "The crystal's structure or ground state is in some doubt; see the notes after the results.", "structure": {"cell": {"a": 10.469, "b": 6.052, "c": 8.35, "beta": 103.7}, "sites": [["Sr", "8f", 0.1484, 0.1409, 0.1474], ["Pd", "8f", 0.1338, 0.3634, 0.503], ["In", "4e", 0, 0.6332, 0.25]], "relaxed_in": "r²SCAN", "starting_structure": "a measured one from the Crystallography Open Database"}, "values": {"formation_energy_with_its_atom_put_in_its_element_eV": 1.6, "the_same_with_no_atom_moved_eV": 1.65, "element_as": "fcc Pd (space group Fm-3m, ferromagnetic in r²SCAN, unlike the real metal; the moments lower that metal by about 10 meV per Pd atom)", "change_of_net_moment_muB": 0.0}, "ground_state": {"method": "r²SCAN", "program": "dft", "energy_above_hull_meV_per_atom": 0, "magnetic_order": "none"}, "notes_on_the_results": {"notes": ["Relaxing moves the nearest atoms: 2 In by 0.01 Å outwards on average; 2 Pd by 0.10 Å outwards on average; 5 Sr by 0.01 Å outwards on average.", "A learned potential (PET-OMat) gave DFT its first guess, and found no other low minimum by pushing the atoms around this vacancy.", "The remaining notes are on the crystal's structure and ground state.", "Learned potentials relaxed some other structures of this formula and put them higher, and DFT didn't calculate them, so one may still be lower."]}, "run_times": {"this_property": ["The learned potential PET-OMat, relaxations of a supercell with a vacancy (59 atoms, 1 defect position): 31 s on 16 vCPUs (AMD EPYC).", "r²SCAN relaxation in a fixed cell, 2 runs (12 k-points, 4 steps): 42 s (59 atoms) and 2.0 min (60 atoms) on 16 vCPUs.", "r²SCAN single point, 5 runs: from 28 s (10 atoms, 576 k-points) to 11 min (59 atoms, 96 k-points) on 16 vCPUs, summing to 20 min.", "r²SCAN single point (10 atoms, 72 k-points): 14 s on 4 vCPUs (Intel Xeon).", "Together these used 6.2 vCPU-hours.", "Its runs, timed or not, include those on the perfect crystal, but not any shared ones behind its element's energy."]}}